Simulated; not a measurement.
{"formula": "Zr3Fe4Sn4", "space_group": "Pnma", "property": "Mössbauer parameters", "of": {"nucleus": "119Sn"}, "method": {"name": "r²SCAN", "program": "dft", "known_error": "In our tests its isomer shifts missed 27 measured ones by 0.12 mm/s on average, and its splittings were typically a quarter off, and too large for tin(II)."}, "notes": ["The parameters are for atoms at rest. Velocities are for the γ ray of 23.87 keV. The splitting has the sign of eQVzz, for the excited level's tabulated quadrupole moment Q of −132 mb (Stone, IAEA, INDC(NDS)-0833, 2021). A site's number counts its element's sites in the structure's order.", "The hyperfine field rests on the calculated magnetic order, leaves out its orbital and dipolar parts, and isn't given as a value. At Sb in Pd₂MnSb it was 15% too large (Phys. Rev. C 13, OSTI 7362589).", "The isomer shift is against CaSnO₃ or SnO₂, from the density at the nucleus by a straight line that is fitted to the measured shifts of 27 sites. How well it ranks similar crystals hasn't been tested.", "Spin–orbit coupling is left out, which can move the gradients at and beside Sn. In our tests it moved some heavy elements' by next to nothing, and Bi's in Bi₂Se₃ by over half.", "The gradients are those of the magnetic state, whose order, uneven filling of the orbitals or slight distortion can give a site a gradient or an asymmetry that the structure's symmetry forbids.", "The remaining notes are on the crystal's structure and ground state.", "r²SCAN puts the magnetic metals Cr, Fe and Co too low in energy beside many of their compounds, so one that has been made can seem unstable, most of all where that element is among its competing phases.", "r²SCAN can give a metal moments that are too large, or that the real one lacks, and can choose the wrong order."], "structure": {"cell": {"a": 8.217, "b": 9.005, "c": 10.751}, "sites": [["Zr", "4c", 0.0572, 0.25, 0.0544], ["Zr", "8d", 0.0552, 0.549, 0.6357], ["Fe", "4c", 0.136, 0.25, 0.7647], ["Fe", "4c", 0.1929, 0.25, 0.523], ["Fe", "8d", 0.207, 0.0084, 0.9012], ["Sn", "4c", 0.2377, 0.25, 0.2892], ["Sn", "4c", 0.39, 0.25, 0.9208], ["Sn", "8d", 0.1109, 0.5682, 0.1438]], "relaxed_in": "r²SCAN", "starting_structure": "a calculated one from the Open Quantum Materials Database"}, "values": {"sites": {"Sn1": {"isomer_shift_mm_per_s": 1.64, "quadrupole_splitting_mm_per_s": 0.76, "Vzz_1e21_V_per_m2": -8.77, "asymmetry": 0.56, "Vzz_axis": "towards a neighbouring Fe", "contact_hyperfine_field_T": null}, "Sn2": {"isomer_shift_mm_per_s": 1.54, "quadrupole_splitting_mm_per_s": -1.08, "Vzz_1e21_V_per_m2": 12.8, "asymmetry": 0.32, "Vzz_axis": "at 87° to its shortest bond (to Fe)", "contact_hyperfine_field_T": null}, "Sn3": {"isomer_shift_mm_per_s": 1.65, "quadrupole_splitting_mm_per_s": 1.3, "Vzz_1e21_V_per_m2": -15.1, "asymmetry": 0.47, "Vzz_axis": "at 35° to its shortest bond (to Fe)", "contact_hyperfine_field_T": null}}, "mean_isomer_shift_mm_per_s": 1.62}, "ground_state": {"method": "r²SCAN", "program": "dft", "energy_above_hull_meV_per_atom": 61, "magnetic_order": "antiferromagnetic"}, "notes_on_the_results": {"notes": ["At Sn1 the calculation gives a contact hyperfine field of size 0.8 T.", "At Sn2 the calculation gives a contact hyperfine field of size 6.9 T.", "At Sn3 the calculation gives a contact hyperfine field of size 9.8 T.", "By Löwdin's projections, Sn1's valence shell holds 1.36 s and 3.23 p electrons, of which the p orbital along the axis of Vzz holds 1.12 electrons, and the two across it 1.05 each on average; Sn2's valence shell holds 1.36 s and 3.25 p electrons, of which the p orbital along the axis of Vzz holds 0.99 electrons, and the two across it 1.13 each on average; Sn3's valence shell holds 1.39 s and 3.18 p electrons, of which the p orbital along the axis of Vzz holds 1.18 electrons, and the two across it 1.00 each on average. These counts move charge from anions to cations, so they compare only between sites with like neighbours, and to about 0.03 electron. In our tests an imbalance of under 0.2 electron followed the gradient poorly. In a few test crystals an s electron was worth about +3.6 mm/s of shift, and a p electron −0.4."]}, "run_times": {"this_property": ["r²SCAN single point with electric field gradients, 2 runs (44 atoms, spin-polarised): 9.1 min (72 k-points) and 20 min (144 k-points) on 16 vCPUs (AMD EPYC).", "r²SCAN single point (44 atoms, 120 k-points, spin-polarised): 18 min on 16 vCPUs (AMD EPYC).", "Together these used 13 vCPU-hours."]}}